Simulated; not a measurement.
{"formula": "BaBiF7", "space_group": "P2_1/c", "property": "electric field gradients and quadrupole couplings", "method": {"name": "r²SCAN", "program": "dft", "known_error": "In our tests on 74 crystals, 83 quadrupole couplings of various elements lay typically 10% from the measured ones, and within 25% four times in five, though small ones can be far off."}, "notes": ["The gradients are for atoms at rest. Vzz is the tensor's principal value of largest size. A coupling is the size of eQVzz/h, for the isotope's tabulated quadrupole moment Q (Stone, IAEA, INDC(NDS)-0833, 2021, and for Bi arXiv:2503.19488). A site's number counts its element's sites in the structure's order. The gradients are calculated with harder PAW data than usual, which can change the gradients at elements other than Bi by about a tenth.", "Spin–orbit coupling is left out, which can move the gradients at and beside Bi. In our tests it moved some heavy elements' by next to nothing, and Bi's in Bi₂Se₃ by over half.", "The remaining notes are on the crystal's structure and ground state.", "The gap of a halide in r²SCAN is typically 25 to 35% too narrow, by our tests."], "caution": "The crystal's structure or ground state is in some doubt; see the notes after the results.", "values": {"sites": {"Ba": {"Vzz_1e21_V_per_m2": 5.73, "asymmetry": 0.45, "isotope": "137Ba", "quadrupole_coupling_size_MHz": 32.7, "highest_NQR_line_MHz": 16.9}, "Bi": {"Vzz_1e21_V_per_m2": 7.99, "asymmetry": 0.73, "Vzz_axis": "at 89° to its shortest bond (to F)", "isotope": "209Bi", "quadrupole_coupling_size_MHz": 81.6, "highest_NQR_line_MHz": 13.0}, "F1": {"Vzz_1e21_V_per_m2": 15.4, "asymmetry": 0.26}, "F2": {"Vzz_1e21_V_per_m2": 14.3, "asymmetry": 0.24}, "F3": {"Vzz_1e21_V_per_m2": 18.7, "asymmetry": 0.15}, "F4": {"Vzz_1e21_V_per_m2": 14.2, "asymmetry": 0.31}, "F5": {"Vzz_1e21_V_per_m2": 17.0, "asymmetry": 0.19}, "F6": {"Vzz_1e21_V_per_m2": 14.3, "asymmetry": 0.32}, "F7": {"Vzz_1e21_V_per_m2": 16.8, "asymmetry": 0.07}}}, "structure": {"cell": {"a": 5.552, "b": 9.706, "c": 10.275, "beta": 90.13}, "sites": [["Ba", "4e", 0.2456, 0.2019, 0.0021], ["Bi", "4e", 0.2668, 0.6086, 0.2218], ["F", "4e", -0.0473, 0.7221, 0.2414], ["F", "4e", -0.0569, 0.4795, 0.6296], ["F", "4e", 0.1292, 0.0466, 0.6168], ["F", "4e", 0.2369, 0.7321, 0.0556], ["F", "4e", 0.4232, 0.0744, 0.3786], ["F", "4e", 0.4913, 0.5101, 0.3578], ["F", "4e", 0.5659, 0.2276, 0.6966]], "relaxed_in": "r²SCAN", "starting_structure": "a calculated one from the Alexandria database"}, "ground_state": {"method": "r²SCAN", "program": "dft", "energy_above_hull_meV_per_atom": 19, "magnetic_order": "none"}, "notes_on_the_results": {"notes": ["By Löwdin's projections, Bi's p orbital along the axis of Vzz holds 0.47 electrons, and the two across it 0.46 each on average. These counts move charge from anions to cations, so they compare only between sites with like neighbours, and to about 0.03 electron. In our tests an imbalance of under 0.2 electron followed the gradient poorly.", "The remaining notes are on the crystal's structure and ground state.", "The crystal's relaxation moved far from the starting structure.", "The crystal lies 19 meV per atom above another structure of this formula, one built by analogy with a form of BaTaF₇, in space group Pa-3."]}, "run_times": {"this_property": ["r²SCAN single point with electric field gradients (36 atoms, 72 k-points, 800 eV cutoff): 51 s on 16 vCPUs (Intel Xeon).", "r²SCAN single point (36 atoms, 72 k-points): 35 s on 16 vCPUs (Intel Xeon).", "Together these used 23 vCPU-minutes."]}}